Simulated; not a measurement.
{"material": "amorphous SiO₂/largely crystalline HfO₂ with an oxide layer of 75% Dy and 25% Zr", "family": "dipole layers between amorphous silica and largely crystalline hafnia", "design": {"dopant": "Dy", "codopant": "Zr", "share": 25}, "added_cations_1e14_per_cm2": {"Dy": 5.44, "Zr": 1.81}, "method": "Learned potentials made this structure. NEP89 quenched the two films, and PET-MAD relaxed them, and then, with every mass set to 25 u, melted the middle of the stack at 5000 K, held it at 3200 K for 4.5 ps, cooled it to 1400 K in 9 ps and then to 100 K, and relaxed it. r²SCAN in our DFT code at 500 eV (PAW, Γ point, dipole correction) then relaxed it for up to 12 steps, towards 0.12 eV/Å. Atoms tagged 0 stayed where the potentials put them, and those tagged 2 moved as one body. The undoped stacks' and crystalline oxides' values were calculated beforehand in our DFT code, with the same PAW files. A threshold shift is the vacuum step of a blank, which is the same stack with a layer of HfO₂, less this stack's. The learned potential is poor for open 4f shells, so it melted Y in place of Dy, and only the DFT relaxation tells the two apart. There Dy is trivalent, with its 4f electrons held in the core, so their levels are left out of the gap.", "check_against_measurements": "This method missed its check: for six elements, differences between mean shifts were 0.32 V off, where 0.25 was allowed and predicting no change gives 0.44. That supports a large change's direction, and not its size. The other quantities are unchecked. Measured with Dy alone, in other stacks: about −0.25 V from a 1 nm cap, of which an unknown share reached the interface (Van Elshocht et al., Journal of Vacuum Science and Technology B 27, 209, 2009). No measured shift was compared for Zr.", "limits": "There is no silicon channel, gate metal or fixed charge, and the layer was put at the interface by hand. The potentials have no explicit long-range electrostatics. PET-MAD's energies favour large dipoles more than r²SCAN's do, so it probably exaggerates differences between layers. The slab's free faces can set its gap. The melt's height is fixed by an assumed volume for each oxide, which the added thickness mostly repeats.", "note": "This is one small glass. Its step scatters from glass to glass by 0.6 to 1.2 V, depending on the layer, so only the mean of many is a prediction. A state's shares are as our DFT code divides it among the atoms, and another division would give other shares.", "caution": "Some of these results are doubtful; see the notes after them.", "zero_of_the_shifts": "The blank only adds HfO₂ to HfO₂, which should shift nothing, yet its vacuum step lies 0.26 ± 0.05 V from that of the stack with no layer, for an unknown cause. So the zero of these shifts is unsure by about that much, and those from the blank were mostly more negative than the measured ones.", "threshold_shift_of_all_cells_V": {"mean": -0.361, "standard_error": 0.074, "cells": 127, "mean_from_the_stack_with_no_layer": -0.1}, "r2SCAN": {"vacuum_step_hafnia_less_silica_eV": -2.575, "slab_gap_eV": 3.167, "highest_filled_state_shares": {"O": 0.95, "Si": 0.04, "Hf": 0.0, "Dy": 0.01, "Zr": 0.0}, "lowest_empty_state_shares": {"O": 0.4, "Si": 0.0, "Hf": 0.52, "Dy": 0.02, "Zr": 0.07}, "threshold_shift_V": 1.114, "largest_force_left_eV_per_angstrom": 0.082, "dopants": {"Dy": {"effective_coordination_number": 5.24, "oxygen_bond_angstrom": 2.251, "share_of_its_oxygens_on_Si": 0.39, "share_of_its_oxygens_on_Hf": 0.64}, "Zr": {"effective_coordination_number": 5.3, "oxygen_bond_angstrom": 2.092, "share_of_its_oxygens_on_Si": 0.0, "share_of_its_oxygens_on_Hf": 0.8}}, "Si_O_Si_bridges": 42, "oxygens_on_one_Si": 12, "O_O_bonds": 0}, "structure_from_the_learned_potentials": {"cell_angstrom": [10.5, 10.5, 29.0], "elements": "O Si O O O O O O O O O O O Si Si Si O O Si Si O O O O Si Si O Si Si O Si O Si O O O O Si O Si Si O O O Si O O O O O Si O O O O O O O Si O Si O Si O O Si Si Si Si O O O Hf O O Hf Hf O O O O O O O O O O O O Hf O O O Hf O Hf O O O O O O Hf O Hf O O Hf Hf Hf O O Hf O O O Hf Hf O O O O Hf O Hf Hf O Hf O Hf O Hf O O Hf Hf O O O Hf O O O Hf O O O Dy Dy O O O Dy O Dy Dy Zr O O O O Dy Zr O O", "tags": "011001110001000011001101111100011001001110000010100101100001111000110011111211222221112122211112112122211122112122221122112121221122211222111212111111111111111111111", "positions_angstrom": [[9.02, 7.674, 5.927], [5.783, 10.017, 14.508], [3.326, 7.526, 10.468], [6.569, 7.898, 8.537], [5.704, 0.952, 7.579], [2.429, 9.054, 12.457], [7.585, 6.322, 12.458], [2.606, 1.722, 9.617], [7.184, 9.766, 5.99], [5.627, 4.313, 5.361], [6.888, 3.154, 7.246], [1.169, 3.115, 11.346], [9.786, 10.264, 5.887], [10.114, 6.482, 6.265], [3.222, 9.884, 6.208], [6.782, 3.162, 5.618], [6.078, 9.756, 12.929], [1.719, 5.506, 14.686], [4.653, 4.762, 6.627], [9.652, 3.538, 5.902], [5.797, 6.086, 10.294], [0.717, 7.423, 10.48], [3.261, 10.345, 7.76], [5.71, 2.79, 9.611], [6.197, 5.746, 11.842], [2.002, 6.813, 9.793], [2.023, 9.801, 10.005], [0.309, 5.679, 13.89], [9.175, 4.836, 8.524], [6.327, 1.685, 5.127], [5.993, 0.391, 6.055], [6.998, 9.987, 10.221], [3.121, 9.031, 10.95], [0.166, 2.249, 5.76], [3.303, 5.57, 6.202], [0.332, 5.331, 12.294], [5.41, 5.811, 7.593], [2.508, 6.942, 6.62], [4.475, 9.898, 10.906], [5.475, 2.86, 11.206], [7.713, 8.806, 9.26], [2.224, 7.022, 8.212], [3.272, 8.268, 6.127], [9.987, 6.098, 7.857], [8.67, 9.215, 6.418], [1.891, 0.118, 5.586], [8.453, 7.872, 10.265], [4.352, 3.371, 7.464], [6.007, 1.44, 11.739], [10.084, 5.055, 5.455], [0.534, 0.724, 6.29], [9.87, 4.468, 9.948], [1.067, 7.062, 5.908], [2.241, 1.108, 12.339], [6.231, 4.08, 11.9], [8.748, 9.251, 8.039], [8.274, 3.358, 5.046], [9.363, 3.619, 7.485], [5.638, 2.512, 8.052], [3.868, 2.953, 11.568], [5.952, 10.354, 11.412], [4.962, 6.244, 12.755], [0.68, 4.586, 10.885], [4.597, 10.316, 5.487], [0.81, 0.624, 7.919], [6.348, 6.304, 8.793], [2.488, 2.235, 11.138], [1.366, 10.251, 12.766], [2.168, 0.381, 8.809], [7.698, 5.417, 8.788], [5.205, 8.63, 15.18], [1.965, 5.205, 10.115], [5.628, 3.82, 16.35], [7.089, 0.104, 15.37], [7.337, 8.758, 20.304], [2.007, 0.747, 23.521], [2.076, 4.595, 16.52], [5.389, 4.209, 18.294], [3.756, 7.146, 23.953], [3.756, 9.953, 23.894], [7.255, 9.955, 23.901], [7.258, 1.896, 23.952], [3.757, 4.704, 23.899], [8.622, 9.623, 18.146], [9.953, 3.67, 17.376], [3.789, 3.237, 20.333], [8.996, 4.75, 21.945], [3.689, 5.818, 19.984], [9.005, 7.471, 22.138], [9.006, 0.749, 23.524], [5.505, 9.998, 21.94], [2.09, 3.225, 18.096], [9.542, 1.008, 16.254], [5.531, 9.592, 19.829], [1.695, 5.761, 18.332], [2.007, 5.998, 23.526], [9.53, 4.875, 14.562], [6.065, 5.455, 15.382], [8.995, 9.999, 21.94], [5.437, 7.261, 18.757], [7.254, 4.706, 23.907], [5.505, 4.75, 21.944], [5.508, 0.748, 23.525], [7.453, 2.881, 16.267], [5.319, 2.255, 19.384], [3.723, 8.642, 20.344], [3.756, 1.894, 23.951], [0.257, 3.334, 22.426], [9.408, 0.025, 14.296], [2.081, 9.88, 19.784], [2.004, 4.746, 21.943], [9.026, 1.876, 13.803], [3.758, 8.584, 22.423], [2.007, 2.219, 22.134], [5.507, 7.471, 22.14], [2.004, 9.994, 21.938], [2.138, 4.369, 19.786], [0.558, 1.889, 17.54], [0.254, 9.953, 23.891], [0.257, 7.146, 23.951], [6.885, 3.501, 20.239], [4.525, 0.566, 14.833], [0.257, 8.583, 22.422], [0.278, 8.987, 20.256], [7.256, 3.339, 22.428], [9.259, 10.422, 19.817], [7.258, 7.147, 23.954], [3.757, 3.335, 22.425], [0.32, 3.647, 20.29], [7.495, 0.779, 17.292], [0.258, 1.894, 23.95], [9.005, 6.0, 23.529], [5.509, 2.221, 22.14], [8.194, 7.131, 16.691], [9.28, 3.067, 15.365], [5.508, 5.999, 23.529], [9.007, 2.223, 22.137], [0.255, 4.704, 23.897], [6.686, 0.809, 19.697], [3.362, 7.045, 18.427], [3.983, 0.539, 19.34], [2.006, 7.468, 22.136], [0.698, 0.757, 19.256], [7.256, 8.588, 22.426], [5.518, 1.732, 17.415], [10.276, 7.174, 13.971], [2.627, 8.895, 18.055], [8.048, 6.851, 14.561], [8.91, 3.991, 19.313], [8.452, 8.895, 13.847], [3.703, 3.56, 15.701], [10.348, 10.03, 12.296], [9.672, 7.86, 11.879], [1.085, 0.059, 14.345], [4.331, 6.678, 14.645], [4.066, 10.406, 16.972], [5.778, 5.408, 19.908], [7.652, 5.968, 19.332], [2.213, 0.943, 16.699], [0.956, 2.99, 15.538], [3.557, 6.112, 16.678], [2.602, 1.772, 14.696], [7.458, 7.788, 18.256], [6.078, 9.585, 17.836], [8.901, 1.677, 18.737]]}, "structure_after_r2SCAN": {"cell_angstrom": [10.5, 10.5, 29.0], "elements": "O Si O O O O O O O O O O O Si Si Si O O Si Si O O O O Si Si O Si Si O Si O Si O O O O Si O Si Si O O O Si O O O O O Si O O O O O O O Si O Si O Si O O Si Si Si Si O O O Hf O O Hf Hf O O O O O O O O O O O O Hf O O O Hf O Hf O O O O O O Hf O Hf O O Hf Hf Hf O O Hf O O O Hf Hf O O O O Hf O Hf Hf O Hf O Hf O Hf O O Hf Hf O O O Hf O O O Hf O O O Dy Dy O O O Dy O Dy Dy Zr O O O O Dy Zr O O", "tags": "011001110001000011001101111100011001001110000010100101100001111000110011111211222221112122211112112122211122112122221122112121221122211222111212111111111111111111111", "positions_angstrom": [[9.02, 7.674, 5.927], [5.995, 9.703, 14.406], [3.373, 7.436, 10.426], [6.569, 7.898, 8.537], [5.704, 0.952, 7.579], [2.484, 8.923, 12.392], [7.86, 6.012, 12.302], [2.651, 1.69, 9.624], [7.184, 9.766, 5.99], [5.627, 4.313, 5.361], [6.888, 3.154, 7.246], [1.146, 3.009, 11.293], [9.786, 10.264, 5.887], [10.114, 6.482, 6.265], [3.222, 9.884, 6.208], [6.782, 3.162, 5.618], [6.264, 9.572, 12.816], [1.89, 5.203, 14.678], [4.653, 4.762, 6.627], [9.652, 3.538, 5.902], [5.839, 6.034, 10.302], [0.757, 7.292, 10.473], [3.261, 10.345, 7.76], [5.662, 2.716, 9.626], [6.375, 5.61, 11.782], [2.043, 6.719, 9.769], [2.051, 9.754, 9.978], [0.475, 5.446, 13.898], [9.175, 4.836, 8.524], [6.327, 1.685, 5.127], [5.993, 0.391, 6.055], [6.999, 10.034, 10.126], [3.158, 8.948, 10.886], [0.166, 2.249, 5.76], [3.303, 5.57, 6.202], [0.486, 5.24, 12.276], [5.41, 5.811, 7.593], [2.508, 6.942, 6.62], [4.506, 9.819, 10.902], [5.451, 2.752, 11.217], [7.719, 8.817, 9.248], [2.224, 7.022, 8.212], [3.272, 8.268, 6.127], [9.987, 6.098, 7.857], [8.67, 9.215, 6.418], [1.891, 0.118, 5.586], [8.431, 7.926, 10.312], [4.352, 3.371, 7.464], [5.985, 1.343, 11.778], [10.084, 5.055, 5.455], [0.534, 0.724, 6.29], [9.883, 4.472, 9.95], [1.067, 7.062, 5.908], [2.18, 0.966, 12.296], [6.246, 3.961, 11.878], [8.748, 9.251, 8.039], [8.274, 3.358, 5.046], [9.363, 3.619, 7.485], [5.638, 2.512, 8.052], [3.853, 2.835, 11.648], [5.992, 10.276, 11.363], [5.296, 6.218, 12.812], [0.732, 4.505, 10.838], [4.597, 10.316, 5.487], [0.81, 0.624, 7.919], [6.348, 6.304, 8.793], [2.477, 2.14, 11.157], [1.366, 10.051, 12.701], [2.168, 0.381, 8.809], [7.698, 5.417, 8.788], [5.366, 8.341, 15.112], [2.021, 5.099, 10.052], [5.849, 3.392, 16.24], [7.295, -0.236, 15.297], [7.62, 8.247, 20.199], [2.292, 0.188, 23.4], [2.295, 4.173, 16.446], [5.63, 3.715, 18.192], [4.041, 6.587, 23.831], [4.04, 9.394, 23.772], [7.539, 9.396, 23.78], [7.542, 1.337, 23.83], [4.041, 4.144, 23.777], [8.902, 9.122, 18.039], [10.229, 3.228, 17.328], [4.057, 2.708, 20.221], [9.281, 4.191, 21.824], [3.974, 5.292, 19.921], [9.29, 6.912, 22.016], [9.29, 0.19, 23.402], [5.79, 9.439, 21.818], [2.352, 2.763, 17.982], [9.736, 0.603, 16.199], [5.801, 9.061, 19.695], [1.931, 5.308, 18.307], [2.291, 5.439, 23.404], [9.735, 4.533, 14.507], [6.224, 5.061, 15.307], [9.28, 9.44, 21.818], [5.71, 6.76, 18.678], [7.539, 4.147, 23.785], [5.79, 4.191, 21.823], [5.792, 0.189, 23.404], [7.7, 2.524, 16.27], [5.584, 1.743, 19.272], [3.98, 8.096, 20.219], [4.041, 1.335, 23.83], [0.542, 2.775, 22.304], [9.464, -0.333, 14.25], [2.363, 9.394, 19.648], [2.289, 4.186, 21.822], [9.135, 1.543, 13.794], [4.043, 8.025, 22.301], [2.292, 1.66, 22.012], [5.791, 6.912, 22.018], [2.288, 9.435, 21.817], [2.405, 3.861, 19.679], [0.81, 1.416, 17.437], [0.539, 9.394, 23.77], [0.542, 6.587, 23.83], [7.152, 2.966, 20.123], [4.754, 0.253, 14.758], [0.542, 8.024, 22.3], [0.572, 8.462, 20.142], [7.541, 2.78, 22.307], [9.549, 9.894, 19.706], [7.542, 6.588, 23.832], [4.042, 2.776, 22.304], [0.605, 3.094, 20.188], [7.76, 0.323, 17.254], [0.543, 1.336, 23.829], [9.29, 5.441, 23.407], [5.793, 1.662, 22.018], [8.444, 6.564, 16.621], [9.503, 2.72, 15.316], [5.792, 5.44, 23.408], [9.291, 1.664, 22.016], [0.54, 4.145, 23.775], [6.961, 0.286, 19.542], [3.606, 6.566, 18.407], [4.26, 0.019, 19.254], [2.291, 6.909, 22.014], [0.97, 0.239, 19.128], [7.541, 8.029, 22.304], [5.765, 1.238, 17.32], [10.395, 6.915, 14.054], [2.914, 8.421, 17.937], [8.172, 6.45, 14.494], [9.182, 3.491, 19.236], [8.486, 8.504, 13.851], [3.903, 3.141, 15.615], [10.35, 9.748, 12.282], [9.682, 7.547, 11.864], [1.152, -0.212, 14.294], [4.492, 6.369, 14.656], [4.342, 9.941, 16.846], [6.042, 4.89, 19.803], [7.921, 5.459, 19.259], [2.456, 0.482, 16.606], [1.177, 2.586, 15.466], [3.814, 5.644, 16.666], [2.813, 1.364, 14.625], [7.733, 7.271, 18.168], [6.352, 9.067, 17.726], [9.185, 1.188, 18.684]]}, "notes_on_the_results": {"known_limit": "Where our DFT code holds a lanthanide's 4f shell in the core, it uses pslibrary's PAW files with an added f projector. That projector was set by agreement with VASP, so a repeat in VASP isn't wholly independent. "}, "run_times": ["melt and quench of 2 cells with the learned potential PET-MAD, 64 runs (165 atoms): 3,005 to 5,240 s each on 4 vCPUs (AMD EPYC).", "r²SCAN relaxation in our DFT code, 128 runs (165 atoms): 149 to 958 s each on 16 vCPUs (AMD EPYC, Intel Xeon).", "HSE06 single point in our DFT code, 4 runs (165 atoms): 611 to 1,019 s each on 16 vCPUs (AMD EPYC, Intel Xeon)."]}